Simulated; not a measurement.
{"title": "GeH₂ leaving (*Si)GeH₂(OH), on Si(111), with one H on each top Si atom", "sort": "elimination of a divalent product", "process": "chemical etching, by neutral molecules or atoms in a vacuum, with no ions, light or solvent", "equation": "(*Si)GeH₂(OH) → *Si(OH) + GeH₂(g)", "notation": "A star marks an atom that is bound to the rest of the solid, a dot a dangling bond, and (g) one molecule or atom in the gas.", "surface": "Si(111), with one H on each top Si atom. In place of one H, a further Ge atom with H, H and OH was bound to the surface.", "series": [{"series": "A surface atom hands back one end group and leaves with two (the surface: Si(111), with one H on each top Si atom; the site: 1; the atom's end groups: H₂(OH); the atom's bonds to the solid: 1; the added atom: Ge)", "what_changes": "the group that moves", "here": "OH"}, {"series": "A surface atom hands back one end group and leaves with two (the surface: Si(111), with one H on each top Si atom; the site: 1; the atom's bonds to the solid: 1; the added atom: Ge; the group that moves: OH)", "what_changes": "the atom's end groups", "here": "H₂(OH)"}], "method": {"slab": "The slab was cut from the bulk crystal, with 3 bilayers and an H-capped back. The lowest bilayer and its H are held. For this record DFT relaxed all but the 27 held atoms of the slab's 76 (GeSi₅₄H₂₀O), in a periodic cell of 11.53 by 11.53 Å at 120° (1.15 nm²) that is 25 Å high. The cell's sides and the held atoms' places were set beforehand, with our DFT code, another plane-wave PAW code.", "dft": "Plane-wave PAW DFT in VASP 6.6.1, with a cutoff of 500 eV, a 2×2 mesh of k-points shifted from Γ by 0.5 and 0.5 of a step, Gaussian smearing of 0.01 eV and a dipole correction. Each gas is one molecule in a box, at the same cutoff. The PAW datasets are VASP's Ge_d, H_GW, O_GW_new and Si, whose projectors are applied in real space on slabs. Structures were converged on r²SCAN+rVV10's own forces, to 0.03 eV/Å unless a doubt says otherwise, by our optimiser, in which a learned potential only chooses the next point. Each energy is then a single point from a fresh start, with its total moment held at a whole number. Where a closed shell on a slab had orbitals that polarise easily, or a narrow gap, a start with opposed moments was tried too, and a triplet if that won, if the gap was narrow or, in r²SCAN+rVV10, if one atom had filled and empty levels close together. A molecule with a small gap was tried at other total moments. Other methods began from r²SCAN+rVV10's moments, and on a slab kept an open shell's total. The lowest state is given, and that search can miss a lower one. The values in HSE06-D3(BJ), rev-vdW-DF2 and RPBE are such single points on r²SCAN+rVV10's structures, and not those methods' own minima or saddles. RPBE has no dispersion term, so can put a state that dispersion binds, as it does a large adsorbed molecule, far too high. Short launches in RPBE start each run, seed its spins, and print the charges of r²SCAN+rVV10's orbitals, which they then hold still. Their energies and forces, of which VASP can warn, aren't used. HSE06's exact exchange is on VASP's coarser grid (PRECFOCK = Fast), which by an estimate puts about 1% of such cases off by 0.02 to 0.05 eV, or over 10% of a small value.", "search": "Paths were searched with the potential PET-MAD (PET-MAD-S 1.6, learned from r²SCAN without spin), with D3(BJ) added. From 1 choice of reacting atoms it relaxed 112 poses with the bonds half made, tried to climb from 20 of them to saddles, and drove the bonds from 10 other starts, and found 17 paths, repeats included. 4 of the lowest paths were then tried in DFT. The record gives the lowest, preferring those without side reactions. Each saddle has a negative curvature in DFT, and was followed down on both sides. A lower path, or another reaction altogether, may exist. Beside those counts, a second search from 32 new starts, with another learned potential, offered DFT two further paths. The lowest product was also sought by a second search, from new starts.", "clusters": "A value “on a cluster” is the slab's in HSE06-D3(BJ), plus the named method's less HSE06-D3(BJ)'s on H12GeOSi4, which is cut from each structure around the reacting atoms, with H on its 9 cut bonds. A gas is its own cluster. Those runs are PySCF's, all-electron and scalar-relativistic (X2C), with density fitting and no counterpoise correction. The functionals are in x2c-TZVPPall with added diffuse functions, and the VV10 and rVV10 terms are evaluated on densities that were converged without them. CCSD(T) is on restricted Hartree–Fock orbitals in x2c-TZVPPall, with a frozen core, and without the empty natural orbitals that MP2 and HSE06 hardly fill. MP2 adds those orbitals and the step to x2c-QZVPPall with diffuse functions, without extrapolating. Whatever the cluster leaves out, such as most of a molecule's binding by dispersion, stays the hybrid's. As a test of the cut, the change from r²SCAN+rVV10 to HSE06-D3(BJ) in the reaction energy differs by 0.13 eV between cluster and slab, or 8% of that value. In six steps of deposition, ωB97M-V's values on a cluster lay a mean 0.07 eV (6%) from its values on the whole slab in our DFT code, mostly binding more, and 0.19 eV (25%) for one adsorption.", "zero_point_terms": "They are harmonic, from the vibrations of 9 atoms at and around the reacting bonds, with all the others held. DFT's are from central differences of 0.03 Å, which soften the turning of an X–H, so that a free H₂'s or HF's reads up to about 200i cm⁻¹. "}, "known_errors": ["Against seven measured activation energies of eliminations from silanes, halodisilanes and germanes in the gas, r²SCAN+rVV10 with zero-point terms was off by 0.18 eV on average (8%), and missed our mark on the changes between like reactions (0.28 eV off, or about 100% of their mean size). On those molecules ωB97M-V (7%) and CCSD(T) (5%) met our marks. Taking SiF₂, SiCl₂, GeCl₂ or GeBr₂ out of a whole dimer on a perfect (100) terrace needed about twice the energy that their measured desorption temperatures imply (2.1 eV or 93% more, for an assumed prefactor of 10¹⁴ per second), which missed our mark, so a real face probably loses them by another route. These checks, and any counts of repeated searches, are from calculations in our DFT code, another code. The quickest 26 of 28 steps that were searched afresh in both codes had the same sort of outcome, though in one a search found only a part of the path. Their r²SCAN+rVV10 barriers and other energies differed by a mean 0.018 eV (under 2%), and by at most 0.05 eV but for two reaction energies (0.13 and 0.28 eV), whose searches probably found different products. The other 2 weren't compared.", "In a random 44 steps with a whole barrier, a harder search from another seed moved that by a mean 0.04 eV (3%), and lowered no highest saddle by over 0.05 eV, but in two it found only a barrier 0.3 or 0.5 eV (5 or 48%) higher. Of eight with a partial or stray path, it lowered one by 1.05 eV (75% of those barriers' mean). Of 11 with no barrier, it gave a saddle in one. ", "Energies are electronic ones, extrapolated to no smearing, with no zero-point, thermal or entropy terms and no spin–orbit coupling. They hold for this slab and coverage, and the slab's size wasn't varied for this case."], "reacting_bonds": {"mechanism_searched": "The reacting Ge atom hands OH to the Si atom below it, and leaves.", "site_and_mechanism": "directly", "bonds_to_form": ["Si46–O75"], "bonds_to_break": ["Ge72–O75", "Ge72–Si46"]}, "outcome": "One saddle was found on the path. After that the new bonds are made, but what leaves had to be dragged off, and fell back when it was let go, so the path's end is no minimum. The path's end lies 0.32 eV above the saddle, so the whole step needs more than its barrier. The step's largest rise is from the surface before the step to the products apart.", "values": [{"quantity": "barrier, for a part of the step", "definition": "The energy of the saddle less that of the surface before the step.", "eV": {"r²SCAN+rVV10": 1.21, "CCSD(T) on a cluster": 1.36, "HSE06-D3(BJ)": 1.32, "rev-vdW-DF2": 1.08, "RPBE": 1.25, "ωB97M-V on a cluster": 1.26}, "agreement": "The slab's 3 methods with dispersion span 0.24 eV, or 20% of r²SCAN+rVV10's value.", "zero_point_term_to_add_eV": {"r²SCAN+rVV10": -0.04}}, {"quantity": "largest rise", "definition": "Each method's own largest rise from one state to a later one, between the reactants and the products, among the states that it calculated. In r²SCAN+rVV10 it's from the surface before the step to the products apart.", "eV": {"r²SCAN+rVV10": 1.67, "CCSD(T) on a cluster": 1.59, "HSE06-D3(BJ)": 1.77, "rev-vdW-DF2": 1.48, "RPBE": 1.25, "ωB97M-V on a cluster": 1.48}, "agreement": "The slab's 3 methods with dispersion span 0.29 eV, or 17% of r²SCAN+rVV10's value.", "zero_point_term_to_add_eV": {"r²SCAN+rVV10": -0.14}}, {"quantity": "reaction energy", "definition": "The energy of the products apart less that of the surface before the step. It's negative where the step releases energy. The surface after is the lowest of 3 relaxed forms.", "eV": {"r²SCAN+rVV10": 1.67, "CCSD(T) on a cluster": 1.59, "HSE06-D3(BJ)": 1.77, "rev-vdW-DF2": 1.48, "RPBE": 1.09, "ωB97M-V on a cluster": 1.48}, "agreement": "The slab's 3 methods with dispersion agree on the sign, and span 0.29 eV, or 17% of r²SCAN+rVV10's value. RPBE, without dispersion, has the same sign as r²SCAN+rVV10.", "zero_point_term_to_add_eV": {"r²SCAN+rVV10": -0.14}}], "notes": ["Where two minima follow each other on the path, the saddle between them wasn't located. They can differ in conformation or in bonding.", "A separate search over sites and conformers found no product of this equation alone that lies more than 0.05 eV below this path's.", "No rate is given, since the barrier or the vibrations that were calculated don't support one."], "states": {"about": "All of these are r²SCAN+rVV10's, unless a key names another method. An atom's number is its place in the cell, and a bonded neighbour is any atom within about 1.3 times the sum of the covalent radii, which at a saddle can be a mere contact. Energies count from the surface before the step, with any arriving gas far away. An imaginary wavenumber is from DFT's curvature along a direction that the optimiser's model gave, so its size is roughly a lower limit. Stiff vibrations are the harmonic ones above 1300 cm⁻¹, of the atoms around the reacting bonds alone. A slab's gap and edges are those of the whole thin slab at its k-points, surface states and underside included, so they aren't the material's own. Those points omit Γ, so they can overstate even the slab's gap, and serve only to compare states. Where a molecule has no bound empty level, its LUMO is a state of its box. The dipole is the whole cell's, and is positive where its positive end is on top. Bader's charges are left out where their basins were doubtful, and on a slab with covalent bonds between like atoms, where their signs can mislead. Hirshfeld's are on another scale, and are usually several times smaller. ", "in_order": [{"state": "the surface before the step", "is": "a minimum", "energy_eV": 0.0, "lengths_Å": {"Si46–O75": 3.45, "Ge72–O75": 1.79, "Ge72–Si46": 2.4}, "stiff_vibrations_per_cm": [2079, 2136, 3770], "bonded_neighbours_Å": {"Si46": "Si37 2.34, Si45 2.35, Si43 2.35, Ge72 2.40", "Ge72": "H73 1.53, H74 1.54, O75 1.79, Si46 2.40", "O75": "H76 0.96, Ge72 1.79"}, "hirshfeld_charges_e": {"Si46": 0.0, "Ge72": 0.29, "O75": -0.32}, "gap_eV": {"r²SCAN+rVV10": 1.43, "HSE06-D3(BJ)": 1.85}, "band_edges_from_the_vacuum_eV": {"r²SCAN+rVV10": {"highest_filled": -5.33, "lowest_empty": -3.9}, "HSE06-D3(BJ)": {"highest_filled": -5.58, "lowest_empty": -3.73}}, "dipole_e_Å": -0.17}, {"state": "the path's start", "is": "a minimum", "energy_eV": -0.02, "lengths_Å": {"Si46–O75": 3.41, "Ge72–O75": 1.8, "Ge72–Si46": 2.39}}, {"state": "the saddle", "is": "a saddle", "energy_eV": 1.21, "lengths_Å": {"Si46–O75": 1.99, "Ge72–O75": 1.97, "Ge72–Si46": 2.46}, "angles_deg": {"Ge72–O75–Si46": 77, "Ge72–Si46–O75": 51}, "stiff_vibrations_per_cm": [2028, 2059, 3692], "bonded_neighbours_Å": {"Si46": "O75 1.99, Si45 2.34, Si43 2.38, Si37 2.38, Ge72 2.46", "Ge72": "H73 1.54, H74 1.55, O75 1.97, Si46 2.46", "O75": "H76 0.97, Ge72 1.97, Si46 1.99"}, "hirshfeld_charges_e": {"Si46": 0.08, "Ge72": 0.24, "O75": -0.23}, "gap_eV": {"r²SCAN+rVV10": 1.41, "HSE06-D3(BJ)": 1.83}, "dipole_e_Å": 0.16}, {"state": "intermediate 1", "is": "a minimum", "energy_eV": 0.83, "lengths_Å": {"Si46–O75": 1.72, "Ge72–O75": 2.12, "Ge72–Si46": 3.23}}, {"state": "the path's end", "is": "no minimum, but the point to which the atoms were dragged", "energy_eV": 1.53, "lengths_Å": {"Si46–O75": 1.68, "Ge72–O75": 3.58, "Ge72–Si46": 5.11}}, {"state": "the surface after the step", "is": "a minimum", "lengths_Å": {"Si46–O75": 1.66}, "stiff_vibrations_per_cm": [3812], "bonded_neighbours_Å": {"Si46": "O75 1.66, Si45 2.34, Si37 2.35, Si43 2.35", "O75": "H76 0.96, Si46 1.66"}, "hirshfeld_charges_e": {"Si46": 0.16, "O75": -0.29}, "gap_eV": {"r²SCAN+rVV10": 1.42, "HSE06-D3(BJ)": 1.84}, "band_edges_from_the_vacuum_eV": {"r²SCAN+rVV10": {"highest_filled": -4.98, "lowest_empty": -3.56}, "HSE06-D3(BJ)": {"highest_filled": -5.22, "lowest_empty": -3.38}}, "dipole_e_Å": 0.04}, {"state": "the leaving gas", "is": "a molecule of GeH₂", "stiff_vibrations_per_cm": [1908, 1920], "bonded_neighbours_Å": {"Ge72": "H74 1.59, H73 1.59"}, "hirshfeld_charges_e": {"Ge72": 0.23}, "homo_lumo_gap_eV": {"r²SCAN+rVV10": 2.44, "HSE06-D3(BJ)": 3.15}}]}, "structures": {"about": "Positions in Å of the reacting groups and the atoms that hold them, with the vacuum along +z. The minima and saddles are r²SCAN+rVV10's. The slab is periodic in its plane, so two bonded atoms may be printed a cell apart.", "the path's start": "Si37 5.77 5.55 13.76; Si43 1.93 5.55 13.76; Si45 3.84 2.22 13.77; Si46 3.85 4.44 14.53; Ge72 3.77 4.47 16.91; H73 4.99 3.87 17.59; H74 3.51 5.89 17.45; O75 2.43 3.40 17.44; H76 1.57 3.74 17.14", "the saddle": "Si37 5.71 5.52 13.74; Si43 1.94 5.53 13.77; Si45 3.85 2.19 13.78; Si46 3.82 4.37 14.64; Ge72 4.67 4.20 16.94; H73 4.84 2.98 17.87; H74 4.56 5.40 17.89; O75 2.82 3.99 16.31; H76 2.15 4.62 16.61", "the surface after the step": "Si37 5.76 5.54 13.76; Si43 1.93 5.54 13.76; Si45 3.84 2.21 13.77; Si46 3.85 4.42 14.54; O75 3.85 4.32 16.20; H76 3.86 5.15 16.69"}, "run_times": ["relaxations with the learned potential PET-MAD and D3(BJ) (76 atoms): 68 s on 8 vCPUs (AMD EPYC).", "search for the step's paths with the learned potential PET-MAD and D3(BJ) (76 atoms): 1,074 s on 16 vCPUs (AMD EPYC).", "starts for a second search with the learned potential PET-MAD and D3(BJ) (76 atoms): 234 s on 8 vCPUs (AMD EPYC).", "searches for saddles and their ends with a learned potential, and not DFT (76 atoms): 30 s on one shared H100.", "single points on a second search's paths with the learned potential PET-MAD and D3(BJ) (76 atoms): 52 s on 4 vCPUs (AMD EPYC).", "search for the lowest product with the learned potential PET-MAD and D3(BJ) (76 atoms): 144 s on 16 vCPUs (AMD EPYC).", "first guesses at the step's saddles with the learned potential PET-MAD and D3(BJ) (76 atoms): 363 s on 16 vCPUs (AMD EPYC).", "relaxations with a learned potential, and not DFT (73 atoms): 6 s on one shared H100.", "checks of the proposed structures with the learned potential PET-MAD and D3(BJ) (76 atoms): 18 s on 8 vCPUs (AMD EPYC).", "single points of a molecule or a capped cluster in HSE06-D3(BJ), ωB97M-V, r²SCAN+rVV10, in a triple-zeta basis, in PySCF, 4 runs (3 to 18 atoms): 26 to 131 s each on 8 vCPUs (AMD EPYC).", "CCSD(T) of a molecule or a capped cluster in a triple-zeta basis, with MP2 in a quadruple-zeta one, in PySCF, 2 runs (18 atoms): 305 to 326 s each on 16 vCPUs (AMD EPYC).", "CCSD(T) of a molecule or a capped cluster in a triple-zeta basis, with MP2 in a quadruple-zeta one, in PySCF, 2 runs (3 to 15 atoms): 17 to 104 s each on 8 vCPUs (AMD EPYC)."]}